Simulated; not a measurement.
{"formula": "Mg2ScTaO6", "space_group": "R3", "property": "lattice thermal conductivity", "of": {"temperature_K": 600}, "method": {"name": "the phonons' Boltzmann equation with three-phonon, four-phonon and isotope scattering, and wave-like tunnelling between branches, on forces from r²SCAN", "program": "The DFT code, phono3py 4.13 and FourPhonon 1.3, with our own scripts for the force constants", "known_error": "In our test of r²SCAN near 300 K on 44 crystals that are bonded in three dimensions, it lay typically 13% above single crystals' measured values and 50% above polycrystals', and one in ten was off by a factor of 2."}, "notes": ["The crystal is taken as perfectly ordered, and any mixing of its elements on one kind of site, as in a solid solution, would usually lower the conductivity, and greatly if their masses differ widely.", "The conductivity is a mean over directions, for the perfect lattice as it is at 0 K, whether or not that survives to this temperature.", "The force constants were fitted to the forces in 142 randomly displaced supercells, with Born charges found by perturbation theory with r²SCAN.", "The strongest bonds set the cubic forces' share, which says little of a loosely held atom.", "The carriers' medians are weighted by the heat that each mode carries, and that of the free path needn't be the product of the other two. These medians follow whichever modes still carry the heat, so more scattering can raise them.", "Branches are counted from the lowest at each wavevector.", "The phonons' mesh has 1,089 wavevectors, and a listed mode's share of the heat is that of all its equivalent wavevectors together. The modes nearest Γ also stand for the longer waves that the mesh misses, so their shares, and those of the lowest frequencies, depend on the mesh.", "Tunnelling between branches is in the conductivity, and is left out of the shares of the heat and of the medians.", "An element's sites are numbered in the order in which the structure lists them.", "Wavevectors q are in the reciprocal axes of the conventional cell.", "The values leave out spin–orbit coupling.", "The remaining notes are on the crystal's structure and ground state.", "In a wide-gap oxide of Ti, V, Nb, Ta, Mo or W, the gap in r²SCAN is typically 0 to 15% below the measured edge of absorption, by our tests.", "With spin–orbit coupling a gap in r²SCAN is usually too narrow, so it needn't be nearer the real one than the gap without."], "values": {"conductivity_W_per_m_K": 4.1, "conductivity_by_axis_W_per_m_K": {"a": 4.1, "b": 4.1, "c": 4.0}, "isotopically_pure_conductivity_W_per_m_K": 4.1, "conductivity_in_100_nm_grains_W_per_m_K": 3.1, "conductivity_by_axis_within_one_100_nm_grain_W_per_m_K": {"a": 3.1, "b": 3.1, "c": 2.9}, "frequency_below_which_heat_is_carried_in_100_nm_grains_cm-1": {"50%": 82, "90%": 278}, "percent_of_heat_by_the_lowest_three_branches_in_100_nm_grains": 84, "lattice_thermal_diffusivity_mm2_per_s": 1.2, "isochoric_heat_capacity_MJ_per_m3_K": 3.48, "heat_carriers": {"median_free_path_nm": 29, "median_speed_km_per_s": 3.8, "median_lifetime_ps": 5.6, "percent_of_heat_capacity_that_carries_half_the_heat": 0.4}, "frequency_below_which_heat_is_carried_cm-1": {"50%": 71, "90%": 196}, "percent_of_heat_by_frequency_cm-1": {"0 to 50": 34, "50 to 100": 41, "100 to 150": 14, "150 to 200": 2, "200 to 250": 2, "250 to 300": 1, "300 to 350": 2, "over 350": 4}, "percent_of_heat_by_branch": {"1": 26, "2": 34, "3": 29, "4": 1, "5": 1, "6": 2, "7 to 30": 8}, "modes_that_carry_the_most_heat": [{"branch": 3, "at": "q = (1/11, 0, 0)", "equivalent_wavevectors": 6, "frequency_cm-1": 50, "speed_km_per_s": 7.1, "lifetime_ps": 17, "percent_of_heat": 8.6}, {"branch": 1, "at": "q = (1/11, 0, 0)", "equivalent_wavevectors": 6, "frequency_cm-1": 26, "speed_km_per_s": 3.9, "lifetime_ps": 30, "percent_of_heat": 4.4}, {"branch": 3, "at": "q = (0, 0, 1/3)", "equivalent_wavevectors": 2, "frequency_cm-1": 55, "speed_km_per_s": 6.7, "lifetime_ps": 21, "percent_of_heat": 4.3}, {"branch": 2, "at": "q = (1/11, 0, 0)", "equivalent_wavevectors": 6, "frequency_cm-1": 29, "speed_km_per_s": 4.2, "lifetime_ps": 24, "percent_of_heat": 4.2}, {"branch": 2, "at": "q = (1/11, 0, 1/3)", "equivalent_wavevectors": 6, "frequency_cm-1": 43, "speed_km_per_s": 4.0, "lifetime_ps": 24, "percent_of_heat": 3.8}, {"branch": 1, "at": "q = (0, 1/11, 1/3)", "equivalent_wavevectors": 6, "frequency_cm-1": 41, "speed_km_per_s": 3.9, "lifetime_ps": 20, "percent_of_heat": 3.0}, {"branch": 2, "at": "q = (0, 1/11, 1/3)", "equivalent_wavevectors": 6, "frequency_cm-1": 44, "speed_km_per_s": 4.0, "lifetime_ps": 18, "percent_of_heat": 2.8}, {"branch": 3, "at": "q = (1/11, 0, 1/3)", "equivalent_wavevectors": 6, "frequency_cm-1": 73, "speed_km_per_s": 6.5, "lifetime_ps": 5.6, "percent_of_heat": 2.3}], "heat_capacity_weighted_anharmonic_linewidth_percent_of_frequency": 3.6, "cubic_forces_at_classical_thermal_displacements_percent_of_harmonic": 20, "four_phonon_percent_of_heat_carrying_phonons_scattering": 6, "tunnelling_percent_of_conductivity": 16}, "structure": {"cell": {"a": 5.201, "c": 14.052}, "sites": [["Mg", "3a", 0, 0, 0], ["Mg", "3a", 0, 0, 0.499], ["Sc", "3a", 0, 0, 0.7123], ["Ta", "3a", 0, 0, 0.2074], ["O", "9b", 0.0327, 0.3444, 0.2715], ["O", "9b", 0.0408, 0.6709, 0.7756]], "relaxed_in": "r²SCAN", "starting_structure": "a calculated one from the Alexandria database"}, "ground_state": {"method": "r²SCAN", "program": "dft", "energy_above_hull_meV_per_atom": 15, "magnetic_order": "none"}, "notes_on_the_results": {"notes": ["The conductivity would be 6% higher without four-phonon scattering, and unchanged in the relaxation-time approximation.", "Our own correction for the longest sound waves, which phono3py's mesh samples poorly, gives 14% of the conductivity.", "The grains' walls are taken to scatter every phonon. The conductivity in grains includes 0.65 W/(m K) of tunnelling, which was calculated again with the walls' scattering added to the modes' widths. The values by axis within one grain include tunnelling.", "Tunnelling isn't calculated again for the mean values without four-phonon scattering and with one isotope of each element, but is held at 0.65 W/(m K).", "By the fitted force constants, the lowest optical mode at Γ is 197 cm⁻¹, moving the atoms mostly along c, with 47% of its kinetic energy on Mg (43% on Mg2), 29% on Ta and 16% on Sc; and the lowest mode of the waves that double the cell, at q = (0, 1/2, 1), is 107 cm⁻¹, with 76% of its kinetic energy on Ta and 12% on O. A mode can be low because its atoms are heavy, so these shares needn't show which atom is held most loosely.", "A separate calculation of its harmonic spectrum, by frozen waves, found no imaginary mode at its own wavevectors."]}, "run_times": {"this_property": ["Drawing of randomly displaced supercells: 2 s on 4 vCPUs (AMD EPYC).", "r²SCAN single point, 144 runs: from 7 s (30 atoms, 12 k-points) to 24 s (50 atoms, 9 k-points) on 4 vCPUs (AMD EPYC), summing to 38 min.", "r²SCAN single point, 2 runs (50 atoms, 12 k-points): 8 to 9 s each on 16 vCPUs (AMD EPYC).", "r²SCAN DFPT permittivity and Born charges with their ground state (10 atoms, 98 k-points, further k-points of its own for the field's response): 8 s on 16 vCPUs (AMD EPYC).", "phono3py and FourPhonon, phonon Boltzmann transport with three-phonon scattering and randomly sampled four-phonon processes, after a fit of force constants to given forces (10 atoms, 1,089 three-phonon q-points): 3.5 min on 16 vCPUs (Intel Xeon).", "Together these used 3.6 vCPU-hours."]}}